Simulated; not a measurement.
{"formula": "Fe2Co3Zn", "space_group": "Cmmm", "property": "magnetic ground state among collinear orders", "method": {"name": "r²SCAN", "program": "dft", "known_error": "On metals of V to Ni other than oxides and halides in our tests, it told rightly whether a magnet has a net moment or is an antiferromagnet in 82 of 96, made strong magnets' net moments 14% too large on average, and gave moments to 13 of 22 that have no magnetic order. Its competing phases and elements may have used any of our builds. Put on one zero, their energies agreed within 0.13 meV per atom in nine of ten, but about one magnetic run in fifty ended in another state."}, "notes": ["The moments are spins alone, and a site's is that within a sphere whose radius is about 0.4 of its atom's shortest bond.", "A label such as Co1 counts that element's sites, in the structure's order.", "Moments that are too large can reverse the polarisation's sign, as they do in iron.", "r²SCAN puts the magnetic metals Cr, Fe and Co too low in energy beside many of their compounds, so one that has been made can seem unstable, most of all where that element is among its competing phases.", "In our tests r²SCAN made most magnetic metals' net moments too large, a few by over half. A weak moment can be several times too large, and even a large one may not be real."], "caution": "Some of these results are doubtful; see the notes after them.", "structure": {"cell": {"a": 4.039, "b": 12.027, "c": 2.848}, "sites": [["Fe", "4i", 0, 0.3339, 0], ["Co", "2c", 0.5, 0, 0.5], ["Co", "4j", 0, 0.1707, 0.5], ["Zn", "2a", 0, 0, 0]], "relaxed_in": "r²SCAN", "starting_structure": "a calculated one from the Alexandria database"}, "values": {"magnetic_order": "ferromagnetic", "kind_of_order_is_decided_in_this_method": true, "net_moment_μB_per_formula_unit": 10.75, "magnetisation_T": 1.81, "site_moments_μB": {"Fe": 3.03, "Co1": 1.81, "Co2": 1.79, "Zn": -0.07}, "spin_polarisation_at_fermi_level_percent": -29, "list_of_orders": [{"order": "parallel spins", "energy_meV_per_magnetic_atom": 0}, {"order": "spins opposed in none of the Co2–Fe pairs at 2.43 Å, half at 2.47 Å and none of the Co2–Co2 pairs at 4.10 Å", "energy_meV_per_magnetic_atom": 160}, {"order": "spins opposed in none of the Co2–Fe pairs at 2.43 Å, half at 2.47 Å and all of the Co2–Co2 pairs at 4.10 Å", "energy_meV_per_magnetic_atom": 162}, {"order": "spins opposed in all of the Co2–Fe pairs at 2.43 Å, none at 2.47 Å and none of the Co2–Co2 pairs at 4.10 Å", "energy_meV_per_magnetic_atom": 217}]}, "ground_state": {"method": "r²SCAN", "program": "dft", "energy_above_hull_meV_per_atom": 54}, "notes_on_the_results": {"notes": ["By their coarse meshes of k-points, the list's energies can be several meV off.", "The polarisation is averaged over about 0.1 eV, and is negative since it favours the minority spin.", "This is the lowest state found from 27 collinear starts. The list's distances and energies, per Fe or Co atom, are from rougher runs with fewer k-points, on the structure relaxed from parallel spins. With the two compared states relaxed and with the full k-points, the best other state (spins opposed in none of the Co2–Fe pairs at 2.43 Å, half at 2.47 Å and all of Co2–Co2 at 4.10 Å) lies 149 meV per Fe or Co atom higher. The list leaves out further states, from +277 up."]}}